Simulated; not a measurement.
{"formula": "GaAlAs2", "space_group": "P-4m2", "property": "phonon-limited carrier mobility", "of": {"carriers": "holes"}, "method": {"name": "Iterated Boltzmann equation with all phonons and electron–phonon matrix elements in PBEsol at the structure given, dipoles and quadrupoles included, on bands that our own script fitted to HSE06's, with spin–orbit coupling in the bands but not in the permittivities", "program": "ABINIT 10.8.3, and our DFT code for HSE06's bands", "known_error": "It leaves out defects, dopants and two-phonon scattering, and in our tests on ten mobilities it gave 0.7 to 3.2 times the measured value, and typically 1.7 times."}, "notes": ["The mobility is the ordered model's. Order can split the bands' edges, and scattering by disorder is left out, so the disordered alloy's may be several times lower.", "Values without an axis are means over directions.", "The acoustic phonons' share is that of the resistivity's mean over directions, on the coarser mesh of wavevectors.", "The remaining notes are on the crystal's structure and ground state.", "The gap in r²SCAN is typically 20 to 30% too narrow, by our tests."], "values": {"drift_mobility_300K_cm2_per_V_s": 260, "drift_mobility_by_axis_300K_cm2_per_V_s": {"a": 260, "c": 250}, "weighted_mobility_300K_cm2_per_V_s": 120, "diffusion_coefficient_300K_cm2_per_s": 6.7, "momentum_relaxation_time_300K_fs": 76, "acoustic_branches_share_of_resistance_to_nearest_5_percent": 20, "conductivity_mass_300K_in_electron_masses": 0.51, "density_of_states_mass_of_all_valleys_300K_in_electron_masses": 0.59, "effective_density_of_states_300K_1e19_per_cm3": 1.1, "modelled_seebeck_coefficient_at_1e18_per_cm3_300K_microvolt_per_K": 410, "modelled_highest_power_factor_300K_microwatt_per_cm_K2": 21, "electronic_permittivity": 9.4, "static_permittivity": 11.4, "highest_phonon_energy_meV": 48}, "structure": {"cell": {"a": 4.013, "c": 5.668}, "sites": [["Ga", "1a", 0, 0, 0], ["Al", "1c", 0.5, 0.5, 0.5], ["As", "2g", 0, 0.5, 0.2507]], "relaxed_in": "r²SCAN", "starting_structure": "an ordered model of a disordered alloy, made by putting other elements into a structure from the Materials Project or the Crystallography Open Database and relaxing it with the learned potential PET-OMat"}, "ground_state": {"method": "r²SCAN", "program": "our DFT code", "energy_above_hull_meV_per_atom": 4, "magnetic_order": "none"}, "notes_on_the_results": {"notes": ["The holes lie in one valley at Γ. The band nearest the gap holds 94% of the holes, and the next bands hold the rest.", "The permittivities are PBEsol's, with its gap widened by 0.92 eV, as much as HSE06 widens it between PBEsol's edges. 1/ε∞ − 1/ε₀, together with the polar phonons' energy, sets how strongly those of long wavelength scatter. At shorter wavelengths the scattering keeps more of PBEsol's own screening.", "The Seebeck coefficient and the power factor are from a model with these carriers alone, in which the conductivity is a power of the energy, fitted to the Boltzmann equation's solution. The power factor is the highest within the doping that the model covers, at about 2 × 10¹⁹ per cm³. The model leaves out scattering by dopants, screening by their carriers, and phonon drag. In our tests on 19 samples of seven crystals, within the doping that it covers, the model gave 0.3 to 1.4 times the measured Seebeck coefficients, and typically 0.8 times. It gave 1.2 to 6 times four measured power factors. With a third as many wavevectors the power factor is 15% higher. On that mesh the mobility changes the other way, so the difference comes from the model's fitted exponent or the density-of-states mass.", "With PBEsol's own bands (conductivity mass 0.55 mₑ) and electronic permittivity (11.4), the mobility would be about the same. With a third as many wavevectors for the carriers, the mobility is 8% lower. That is for the mean. The coarser mesh gives 230 in the basal plane and 260 along c."]}, "run_times": {"this_property": ["ABINIT, PBEsol search for band valleys with its ground state (4 atoms, bands with spin–orbit coupling): 3.7 min on 32 vCPUs (AMD EPYC).", "ABINIT, PBEsol DFPT electron–phonon coupling with its ground state and iterative Boltzmann mobilities (4 atoms, 48-point q-mesh, k-meshes up to 56×56×40 near the band edge, bands with spin–orbit coupling): 91 min on 60 vCPUs (Intel Xeon)."]}}